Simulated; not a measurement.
{"series": "Binding of HO₂⁻, to give Al(III) with n × peroxide, at a net charge of +3 − n", "what_changes": "the number of ligands, n", "about": "These values are gathered from the members' own records, and the series may have further members that aren't given here. A pair of members is compared in the methods that have both. The methods disagree on it if two put it in opposite orders, each by more than any stated margin, and it's otherwise too close to tell if one is within that margin. Signs are counted likewise. A percentage is null where the mean size is within the margin. Agreement between methods doesn't show that they're right.", "quantities": [{"quantity": "log₁₀ K of binding, with 12 outer waters", "methods_and_checks": ["Single points in def2-TZVPD and SMD water, with any CCSD(T) in a local approximation (DLPNO) and near its basis limit, on B3LYP-D4's structures and vibrations of the lowest forms that a learned potential proposed, at 25 °C. Any CCSD(T) has ωB97M-V's outer waters. All methods share their arrangements, which scatter by about 6 kJ/mol a solute, so small differences between members may be chance. Against 553 binding constants that were measured, or follow from measured constants, ωB97M-V's values with 12 outer waters were 2.5 powers of ten off on average (50% of their mean size), with a mean error of +1.8. The other methods' average misses were: PBE0-D3(BJ) 3.3, r²SCAN-D4 2.9, CCSD(T) 2.5 (on 131). Between like-charged cases that differ only in the ion or the ligand, the 2741 changes were off by 67% of their measured mean size, and 92% of the 1754 of a power of ten or more had the right sign. Within one oxidation state, the 2708 changes were off by 67% of their measured mean size, and 92% of the 1736 of a power of ten or more had the right sign. The check of ωB97M-V, whose marks were 2 powers of ten, 50% and 85%, was missed."], "members": [{"member": "n = 1", "note": "[Al(H₂O)₆]³⁺ + HO₂⁻ ⇌ [Al(HO₂)(H₂O)₅]²⁺ + H₂O.", "ωB97M-V": 6.6, "PBE0-D3(BJ)": 6.3, "r²SCAN-D4": 5.4, "CCSD(T)": 7.3}, {"member": "n = 2", "note": "[Al(HO₂)(H₂O)₅]²⁺ + HO₂⁻ ⇌ [Al(HO₂)₂(H₂O)₄]⁺ + H₂O.", "ωB97M-V": 2.9, "PBE0-D3(BJ)": 2.5, "r²SCAN-D4": 1.7, "CCSD(T)": 3.6}, {"member": "n = 3", "note": "[Al(HO₂)₂(H₂O)₄]⁺ + HO₂⁻ ⇌ [Al(HO₂)₃(H₂O)₃] + H₂O.", "ωB97M-V": 4.9, "PBE0-D3(BJ)": 4.0, "r²SCAN-D4": 3.1, "CCSD(T)": 5.6}], "agreement": {"margin": 0.5, "all methods": {"on_each_member's_sign": {"agree": 3, "disagree": 0}, "on_each_pair's_order": {"agree": 3, "disagree": 0}}, "PBE0-D3(BJ) against ωB97M-V": {"on_each_member's_sign": {"agree": 3, "disagree": 0}, "on_each_pair's_order": {"agree": 3, "disagree": 0}, "mean_difference": -0.533, "mean_absolute_difference_as_percent_of_the_mean_size": 11.1, "mean_absolute_difference_in_changes_between_members_as_percent_of_their_mean_size": 16.2}, "r²SCAN-D4 against ωB97M-V": {"on_each_member's_sign": {"agree": 3, "disagree": 0}, "on_each_pair's_order": {"agree": 3, "disagree": 0}, "mean_difference": -1.4, "mean_absolute_difference_as_percent_of_the_mean_size": 29.2, "mean_absolute_difference_in_changes_between_members_as_percent_of_their_mean_size": 16.2}, "CCSD(T) against ωB97M-V": {"on_each_member's_sign": {"agree": 3, "disagree": 0}, "on_each_pair's_order": {"agree": 3, "disagree": 0}, "mean_difference": 0.7, "mean_absolute_difference_as_percent_of_the_mean_size": 14.6, "mean_absolute_difference_in_changes_between_members_as_percent_of_their_mean_size": 0.0}}}, {"quantity": "log₁₀ K of binding, with no outer waters", "methods_and_checks": ["Single points in def2-TZVPD and SMD water, with any CCSD(T) in a local approximation (DLPNO) and near its basis limit, on B3LYP-D4's structures and vibrations of the lowest forms that a learned potential proposed, at 25 °C. Each species' form was chosen by ωB97M-V, allowing for outer waters, and so needn't be its lowest without them, or in another method. Against 553 binding constants that were measured, or follow from measured constants, ωB97M-V's values with no outer waters were 9.3 powers of ten off on average (185% of their mean size), with a mean error of +9.3. The other methods' average misses were: PBE0-D3(BJ) 10.0, r²SCAN-D4 10.1, LC-ωPBE-D3(BJ) 10.4, CCSD(T) 9.1 (on 188). Between like-charged cases that differ only in the ion or the ligand, the 2741 changes were off by 121% of their measured mean size, and 93% of the 1754 of a power of ten or more had the right sign. Within one oxidation state, the 2708 changes were off by 120% of their measured mean size, and 93% of the 1736 of a power of ten or more had the right sign. The check of ωB97M-V, whose marks were 2 powers of ten, 50% and 85%, was missed."], "members": [{"member": "n = 1", "note": "[Al(H₂O)₆]³⁺ + HO₂⁻ ⇌ [Al(HO₂)(H₂O)₅]²⁺ + H₂O.", "ωB97M-V": 18.5, "PBE0-D3(BJ)": 18.8, "r²SCAN-D4": 19.2, "LC-ωPBE-D3(BJ)": 18.3, "CCSD(T)": 19.2}, {"member": "n = 2", "note": "[Al(HO₂)(H₂O)₅]²⁺ + HO₂⁻ ⇌ [Al(HO₂)₂(H₂O)₄]⁺ + H₂O.", "ωB97M-V": 16.3, "PBE0-D3(BJ)": 16.5, "r²SCAN-D4": 16.9, "LC-ωPBE-D3(BJ)": 16.1, "CCSD(T)": 17.1}, {"member": "n = 3", "note": "[Al(HO₂)₂(H₂O)₄]⁺ + HO₂⁻ ⇌ [Al(HO₂)₃(H₂O)₃] + H₂O.", "ωB97M-V": 13.1, "PBE0-D3(BJ)": 13.1, "r²SCAN-D4": 14.2, "LC-ωPBE-D3(BJ)": 12.7, "CCSD(T)": 13.8}], "agreement": {"margin": 0.5, "all methods": {"on_each_member's_sign": {"agree": 3, "disagree": 0}, "on_each_pair's_order": {"agree": 3, "disagree": 0}}, "PBE0-D3(BJ) against ωB97M-V": {"on_each_member's_sign": {"agree": 3, "disagree": 0}, "on_each_pair's_order": {"agree": 3, "disagree": 0}, "mean_difference": 0.167, "mean_absolute_difference_as_percent_of_the_mean_size": 1.0, "mean_absolute_difference_in_changes_between_members_as_percent_of_their_mean_size": 5.6}, "r²SCAN-D4 against ωB97M-V": {"on_each_member's_sign": {"agree": 3, "disagree": 0}, "on_each_pair's_order": {"agree": 3, "disagree": 0}, "mean_difference": 0.8, "mean_absolute_difference_as_percent_of_the_mean_size": 5.0, "mean_absolute_difference_in_changes_between_members_as_percent_of_their_mean_size": 9.3}, "LC-ωPBE-D3(BJ) against ωB97M-V": {"on_each_member's_sign": {"agree": 3, "disagree": 0}, "on_each_pair's_order": {"agree": 3, "disagree": 0}, "mean_difference": -0.267, "mean_absolute_difference_as_percent_of_the_mean_size": 1.7, "mean_absolute_difference_in_changes_between_members_as_percent_of_their_mean_size": 3.7}, "CCSD(T) against ωB97M-V": {"on_each_member's_sign": {"agree": 3, "disagree": 0}, "on_each_pair's_order": {"agree": 3, "disagree": 0}, "mean_difference": 0.733, "mean_absolute_difference_as_percent_of_the_mean_size": 4.6, "mean_absolute_difference_in_changes_between_members_as_percent_of_their_mean_size": 1.9}}}, {"quantity": "the product's shortest bond from the centre to that ligand, in Å", "methods_and_checks": ["B3LYP-D4 in C-PCM water, with no outer waters. Each species' form was chosen by ωB97M-V, allowing for outer waters, and so needn't be its lowest without them, or in another method."], "members": [{"member": "n = 1", "note": "In [Al(HO₂)(H₂O)₅]²⁺.", "B3LYP-D4": 1.829}, {"member": "n = 2", "note": "In [Al(HO₂)₂(H₂O)₄]⁺.", "B3LYP-D4": 1.839}, {"member": "n = 3", "note": "In [Al(HO₂)₃(H₂O)₃].", "B3LYP-D4": 1.854}]}]}